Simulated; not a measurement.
{"formula": "K9Fe2S7", "space_group": "P2_13", "property": "magnetic ground state among collinear orders", "method": {"name": "r²SCAN+rVV10", "program": "dft", "known_error": "On insulators without a U in our tests, it told rightly whether a magnet has a net moment or is an antiferromagnet in 124 of 135, missed measured ordered moments by 0.4 μB on average, and gave an order to 9 of 22 that really have none. Its competing phases and elements may have used any of our builds. Put on one zero, their energies agreed within 0.13 meV per atom in nine of ten, but about one magnetic run in fifty ended in another state."}, "notes": ["The moments are spins alone, and a site's is that within a sphere whose radius is about 0.4 of its atom's shortest bond.", "A label such as Fe1 counts that element's sites, in the structure's order.", "Without a U, the gap in r²SCAN+rVV10 of a compound with moments on an open d shell can be several times too narrow."], "caution": "Some of these results are doubtful; see the notes after them.", "values": {"magnetic_order": "antiferromagnetic", "kind_of_order_is_decided_in_this_method": true, "net_moment_μB_per_formula_unit": 0.0, "site_moments_μB": {"Fe1": [3.64, -3.64], "Fe2": [3.2, -3.2], "S1": [0.13, -0.13], "S2": [0.09, -0.09], "S3": [0.14, -0.14]}, "list_of_orders": [{"order": "the ground state's order (spins opposed in 2/3 of the Fe1–Fe2 pairs at 6.30 Å)", "energy_meV_per_magnetic_atom": -4.5}, {"order": "spins opposed in half of the Fe1–Fe2 pairs at 6.30 Å", "energy_meV_per_magnetic_atom": -3.4}, {"order": "spins opposed in 7/12 of the Fe1–Fe2 pairs at 6.30 Å", "energy_meV_per_magnetic_atom": -3.3}, {"order": "spins opposed in 3/4 of the Fe1–Fe2 pairs at 6.30 Å", "energy_meV_per_magnetic_atom": -3.2}, {"order": "parallel spins", "energy_meV_per_magnetic_atom": 0}, {"order": "spins opposed in all of the Fe1–Fe2 pairs at 6.30 Å", "energy_meV_per_magnetic_atom": 0.6}]}, "structure": {"cell": {"a": 12.547}, "sites": [["K", "4a", 0.0099, 0.0099, 0.0099], ["K", "4a", 0.1917, 0.1917, 0.1917], ["K", "4a", 0.8331, 0.8331, 0.8331], ["K", "12b", 0.0437, 0.7925, 0.5724], ["K", "12b", 0.0508, 0.7491, 0.0825], ["Fe", "4a", 0.3502, 0.3502, 0.3502], ["Fe", "4a", 0.6785, 0.6785, 0.6785], ["S", "4a", 0.4581, 0.4581, 0.4581], ["S", "12b", 0.0599, 0.6893, 0.3253], ["S", "12b", 0.0827, 0.819, 0.8366]], "relaxed_in": "r²SCAN+rVV10", "starting_structure": "a calculated one from the Materials Project"}, "ground_state": {"method": "r²SCAN+rVV10", "program": "dft", "energy_above_hull_meV_per_atom": 0}, "notes_on_the_results": {"notes": ["By their coarse meshes of k-points, the list's energies can be several meV off.", "Spins are opposed in 2/3 of the Fe1–Fe2 pairs at 6.30 Å and in 2/3 at 6.98 Å. The spins form (100) layers 2.1 to 4.1 Å apart, two up and two down. With its spins parallel, the net moment is 9.00 μB per formula unit, which counts the spin outside the spheres too.", "This is the lowest state found from 17 collinear starts. The list's distances and energies, per Fe, are from rougher runs with fewer k-points, on the structure relaxed from parallel spins. With the full k-points, and relaxed only where that promised a gain, this state lies 4.3 meV per Fe below parallel spins. Relaxing this order promised next to no gain, so its structure is the one to which the parallel start relaxed. The list leaves out further states, from −2.9 up."]}}